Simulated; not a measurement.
{"formula": "WMoNiRu", "space_group": "Pmmm", "property": "Mössbauer parameters", "of": {"nucleus": "99Ru"}, "method": {"name": "r²SCAN", "program": "dft", "known_error": "In our tests its isomer shifts missed 11 measured ones by 0.06 mm/s on average, of a range of 1.9."}, "notes": ["The parameters are for atoms at rest. Velocities are for the γ ray of 89.4 keV. The coupling is eQVzz, for the excited level's tabulated quadrupole moment Q of +231 mb (Stone, IAEA, INDC(NDS)-0833, 2021).", "The isomer shift is against Ru metal, from the density at the nucleus by a straight line that is fitted to the measured shifts of 11 sites. Four of those are complex ions, which we calculated in salts of our own choice. We haven't compared this nucleus's calculated couplings with measured ones.", "Spin–orbit coupling is left out, which can move the gradients at and beside W. In our tests it moved some heavy elements' by next to nothing, and Bi's in Bi₂Se₃ by over half."], "structure": {"cell": {"a": 3.801, "b": 3.802, "c": 3.818}, "sites": [["W", "1a", 0, 0, 0], ["Mo", "1f", 0.5, 0.5, 0], ["Ni", "1g", 0, 0.5, 0.5], ["Ru", "1d", 0.5, 0, 0.5]], "relaxed_in": "r²SCAN", "starting_structure": "a calculated one from the Alexandria database"}, "values": {"sites": {"Ru": {"isomer_shift_mm_per_s": 0.08, "quadrupole_coupling_mm_per_s": -0.22, "Vzz_1e21_V_per_m2": -2.84, "asymmetry": 0.01, "Vzz_axis": "along c"}}}, "ground_state": {"method": "r²SCAN", "program": "dft", "energy_above_hull_meV_per_atom": 56, "magnetic_order": "none"}, "notes_on_the_results": {"notes": ["By Löwdin's projections, Ru's d orbitals hold 7.30 electrons, and dxy + dx²−y² − (dxz + dyz)/2 − dz² is +0.03, with z along the axis of Vzz. These counts move charge from anions to cations, so they compare only between sites with like neighbours, and to about 0.03 electron. A positive imbalance makes Vzz more positive, but uneven p orbitals, which aren't counted, often outweigh it."]}, "run_times": {"this_property": ["r²SCAN single point with electric field gradients, 2 runs (4 atoms): 10 s (6,750 k-points) and 21 s (17,640 k-points) on 16 vCPUs (AMD EPYC).", "r²SCAN single point (4 atoms, 3,718 k-points): 55 s on 4 vCPUs (Intel Xeon).", "Together these used 12 vCPU-minutes."]}}